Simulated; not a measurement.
{"formula": "AgAuTe4", "space_group": "P2/c", "property": "the thermal expansion, the Grüneisen parameter, and the volume and bulk modulus when warm", "method": {"name": "quasi-harmonic phonons, starting from the crystal as relaxed in r²SCAN+rVV10", "program": "The DFT code; the learned potential PET-OMAD; the learned potential PET-MAD; the learned potential PET-OMat", "settings": {"functional": "r2SCAN", "axes": false}, "run_in": "r²SCAN+rVV10", "by_quantity": ["bulk modulus: r²SCAN+rVV10, Reuss's bound at 300 K", "Grüneisen parameter: r²SCAN+rVV10, quasi-harmonic to first order, at 300 K", "heat capacity: r²SCAN+rVV10, quasi-harmonic to first order, at constant pressure, with the electrons' part, if any, at 300 K", "linear thermal expansion: r²SCAN+rVV10, quasi-harmonic to first order, at 300 K; a mean over directions", "mean linear thermal expansion: r²SCAN+rVV10, quasi-harmonic to first order; a mean over directions"], "in_general": "Phonons at a few wavevectors are calculated with the crystal pulled and pushed, after relaxing it in the chosen functional. Grüneisen's relation gives the expansion, at the volume of 0 K. Further anharmonicity and magnetic disorder are left out. For 50 simple crystals at 300 K, PBEsol and r²SCAN were typically 5–10% off measurement, and one time in ten a quarter off (Adachi, 2009; Corruccini and Gniewek, 1961; others). The DFT code gives the forces and stresses. Our own scripts take the compliance and the phonons by finite differences, and sum over the modes. Learned potentials, on structures that they relaxed, usually guide the choice of wavevectors and swelling.", "caveats": ["Learned potentials only chose its wavevectors and screened its stability.", "Here the full approximation takes each frequency as a straight line in the strain. In our test on seven cubic crystals, a fifth to a third of its rise over the first-order value came from that simplification.", "This first-order formula was chosen here over the full quasi-harmonic one because it matched measured expansions better, and this crystal may have been among those compared."]}, "structure": {"cell": {"a": 8.928, "b": 4.51, "c": 10.204, "beta": 124.06}, "sites": [["Ag", "2e", 0, 0.0196, 0.25], ["Au", "2b", 0.5, 0.5, 0], ["Te", "4g", 0.2036, 0.4686, 0.2046], ["Te", "4g", 0.3071, 0.0992, 0.0453]], "relaxed_in": "r²SCAN+rVV10", "starting_structure": "a measured one from the Crystallography Open Database"}, "values": {"mean_linear_thermal_expansion_at_300_K_by_r²SCAN+rVV10_in_10⁻⁶/K": 13.2, "mean_linear_thermal_expansion_from_300_to_1000_K_by_r²SCAN+rVV10_in_10⁻⁶/K": 13.0, "mean_Grüneisen_parameter_at_300_K_by_r²SCAN+rVV10": 0.93, "thermal_pressure_coefficient_at_300_K_by_r²SCAN+rVV10_in_MPa/K": 1.34, "Reuss_bulk_modulus_at_300_K_by_r²SCAN+rVV10_in_GPa": "32.1 (and 34.2 at 0 K without vibrations)", "heat_capacity_at_constant_pressure_at_300_K_by_r²SCAN+rVV10_in_J/(K·mol_of_atoms)": 24.7, "volume_at_300_K_with_vibrations_by_r²SCAN+rVV10_in_Å³_per_atom": "28.72 (and 28.36 without them)", "mean_linear_thermal_expansion_at_300_K_in_the_full_quasi-harmonic_approximation_by_r²SCAN+rVV10_in_10⁻⁶/K": 14.4, "share_of_the_positive_part_of_the_expansion_at_300_K_that_modes_with_a_negative_Grüneisen_parameter_cancel_by_r²SCAN+rVV10_in_%": 2}, "notes_on_the_results": {"notes": ["Thermal expansion, quasi-harmonic to first order, in the DFT code with r²SCAN+rVV10. The phonons are frozen waves at 6 special wavevectors, in supercells of up to 48 atoms, with the crystal pulled and pushed by up to 0.8%. As a check, a set that samples the zone more coarsely (4 special wavevectors, in supercells of up to 24 atoms) gives a mean coefficient of 13.2 × 10⁻⁶/K and a mean Grüneisen parameter of 0.93. Both sets were chosen by the learned potentials PET-OMAD and PET-MAD, which give 4.0 and 19.7 × 10⁻⁶/K for the mean coefficient, on structures that the potentials relaxed and DFT didn't.", "At 300 K the mean linear coefficient is 13.2 × 10⁻⁶/K. The mean coefficient is 12.2 at 100 K, 13.1 at 200 K, 13.2 at 400 K, 13.1 at 500 K, 12.9 at 700 K, 12.7 at 1000 K and 12.4 at 1300 K, and averages 13.0 from 300 to 1000 K. The modes and the stiffness are kept as at 0 K, so a real crystal's coefficient usually rises further when hot.", "At 300 K the coefficient is the mean Grüneisen parameter, 0.93, times the heat capacity, 1.43 J/(K cm³), over three times the bulk modulus, 33.8 GPa by Reuss's bound, all at the volume that zero-point motion gives at 0 K. The first two multiply to the thermal pressure coefficient, by which the pressure rises at fixed volume: 1.34 MPa/K. The full quasi-harmonic approximation, which lets the crystal soften as it swells, gives 14.4 × 10⁻⁶/K, which is no surer. Here the full approximation takes each frequency as a straight line in the strain. In our test on seven cubic crystals, a fifth to a third of its rise over the first-order value came from that simplification.", "The lowest third of the modes, at 48 cm⁻¹ on average and with 50% of their kinetic energy on Te, have a Grüneisen parameter of 1.61, and add 7.7 × 10⁻⁶/K to the mean coefficient. For the middle third (93 cm⁻¹, 77% on Te) those are 0.96 and 4.5, and for the highest (153 cm⁻¹, 73% on Te) 0.28 and 1.3. In the coarser set of wavevectors the parameters differ from these by up to 0.05, and the frequencies by up to 1%. The electrons add −0.3 × 10⁻⁶/K to the mean coefficient. Modes with a negative Grüneisen parameter cancel 2% of what the rest adds. In the coarser set that share is 3%.", "Zero-point motion changes the static crystal's volume by +0.22%, and warming to 300 K by a further +1.02%, which makes 28.72 Å³ per atom. That takes the bulk modulus from the static crystal's 34.2 GPa to 32.1. The heat capacity at 300 K is 24.5 J/(K·mol of atoms) at constant volume, and 24.7 at constant pressure. Of each, 0.1 is the electrons'.", "The calculated modes' frequencies follow, in cm⁻¹ at the volume of 0 K, with each one's Grüneisen parameter under an even pressure in brackets. At q = (0, 0, 1/4), which stands for 12.5% of the zone: 14 (0.95), 17 (0.51), 31 (1.66), 42 (0.72), 43 (1.21), 49 (1.43), 49 (1.96), 54 (2.25), 54 (1.92), 56 (0.49), 58 (1.30), 63 (0.87), 64 (1.18), 71 (0.82), 73 (0.42), 74 (0.81), 92 (1.70), 93 (1.74), 96 (0.90), 99 (1.56), 104 (0.30), 110 (0.21), 115 (0.75), 117 (0.09), 128 (0.17), 132 (0.38), 144 (−0.09), 145 (−0.49), 147 (−0.30), 150 (0.19), 157 (0.84), 157 (0.37), 160 (0.48), 164 (0.66), 171 (0.38), 171 (0.33). At q = (1/2, 0, −1/4), which stands for 12.5% of the zone: 30 (2.05), 33 (1.44), 38 (1.36), 40 (1.62), 40 (1.18), 44 (1.25), 47 (0.83), 49 (0.69), 50 (1.71), 57 (1.92), 59 (1.27), 64 (0.87), 67 (1.16), 68 (0.61), 75 (1.16), 75 (1.10), 89 (1.77), 93 (1.65), 98 (1.58), 100 (1.00), 2 × 110 (0.65), 115 (0.48), 116 (0.35), 126 (0.35), 136 (0.29), 142 (0.03), 147 (−0.50), 149 (−0.45), 151 (0.35), 154 (0.42), 155 (0.65), 162 (0.56), 163 (0.78), 2 × 171 (0.38). At q = (0, 1/4, 1/4), which stands for 25.0% of the zone: 29 (2.78), 33 (2.28), 40 (1.43), 43 (1.87), 45 (1.47), 48 (1.87), 50 (1.62), 52 (2.14), 56 (1.72), 56 (1.43), 58 (0.98), 64 (1.32), 67 (0.87), 69 (0.91), 75 (1.13), 77 (0.76), 92 (1.74), 95 (1.67), 99 (1.39), 100 (1.20), 108 (0.67), 111 (0.51), 113 (0.68), 119 (0.21), 132 (0.46), 133 (0.43), 145 (0.36), 146 (−0.46), 146 (−0.36), 150 (0.31), 157 (0.31), 158 (0.82), 162 (0.19), 164 (0.68), 171 (0.41), 172 (0.37). At q = (1/2, 1/4, −1/4), which stands for 25.0% of the zone: 29 (1.25), 35 (1.01), 37 (1.58), 43 (1.26), 46 (1.36), 50 (2.12), 51 (1.90), 53 (1.90), 55 (2.52), 57 (2.17), 59 (0.91), 64 (0.82), 65 (0.90), 69 (1.16), 72 (0.50), 75 (0.77), 94 (1.68), 95 (1.87), 98 (1.55), 103 (1.15), 108 (0.51), 109 (0.50), 115 (0.28), 116 (0.35), 127 (0.36), 133 (0.20), 144 (0.15), 147 (0.03), 150 (−0.39), 151 (−0.25), 156 (0.96), 157 (0.45), 161 (0.50), 163 (0.62), 171 (0.37), 172 (0.39). At q = (0, 1/2, 1/4), which stands for 12.5% of the zone: 37 (1.45), 41 (1.82), 42 (1.47), 46 (2.74), 47 (2.23), 50 (2.63), 53 (2.63), 55 (1.27), 55 (1.99), 57 (1.97), 60 (0.67), 64 (0.91), 65 (1.41), 69 (1.02), 76 (0.64), 78 (0.58), 96 (1.67), 96 (1.85), 102 (1.24), 102 (1.52), 108 (0.62), 109 (0.13), 112 (0.80), 119 (0.17), 129 (−0.25), 131 (0.26), 145 (−0.02), 146 (−0.04), 148 (0.31), 154 (0.79), 159 (0.42), 161 (0.61), 162 (0.00), 162 (0.55), 172 (0.44), 172 (0.40). At q = (1/2, 1/2, −1/4), which stands for 12.5% of the zone: 38 (2.08), 40 (2.49), 42 (1.97), 47 (1.81), 48 (1.01), 50 (2.25), 51 (2.38), 52 (1.73), 56 (2.54), 58 (1.71), 60 (1.13), 63 (0.49), 65 (1.61), 66 (0.60), 76 (0.67), 77 (1.24), 95 (1.79), 96 (1.59), 101 (1.62), 103 (0.94), 108 (0.70), 110 (0.63), 115 (0.24), 116 (0.33), 130 (0.56), 132 (0.32), 144 (−0.42), 146 (0.59), 151 (−0.14), 154 (0.06), 157 (0.88), 158 (0.32), 162 (0.39), 163 (0.53), 170 (0.38), 173 (0.43). Here q is in the reciprocal axes of the conventional cell.", "In DFT the crystal is stable at the wavevectors that were calculated, near the volume that zero-point motion gives it, and hasn't been tested elsewhere. The electrons are smeared by 0.25 eV, which can hide an instability that comes from states near the Fermi level. The crystal is stable throughout the zone in the learned potentials PET-OMAD, PET-MAD and PET-OMat, on structures that the potentials relaxed and DFT didn't. Left out are defects, melting and other changes of phase, and any anharmonicity beyond the modes' shift with strain."]}, "run_times": {"this_calculation": ["The learned potential PET-OMAD, relaxation, and quasi-harmonic phonons in supercells (12-atom unit cell): 69 s on 4 vCPUs (AMD EPYC).", "The learned potential PET-MAD, relaxation, and quasi-harmonic phonons in supercells (12-atom unit cell): 71 s on 4 vCPUs (AMD EPYC).", "The learned potential PET-OMat, relaxation, and quasi-harmonic phonons in supercells (12-atom unit cell): 67 s on 4 vCPUs (AMD EPYC).", "r²SCAN+rVV10 single point, 254 runs: from 11 s (12 atoms, 168 k-points) to 4.0 min (48 atoms, 24 k-points) on 16 vCPUs, summing to 5.2 h.", "Together these used 84 vCPU-hours."]}}